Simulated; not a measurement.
{"formula": "La2PtZnIn", "space_group": "P2_1/m", "property": "plasma frequency and Fermi velocity", "method": {"name": "r²SCAN", "program": "The DFT code and BoltzTraP2 26.3.1", "known_error": "In our tests on 28 metals, its plasma frequencies missed the measured ones by 13% in the median and were mostly too high, most of all in the magnets Fe and FeSn, at 1.7 and 2.6 times the measured."}, "notes": ["BoltzTraP2 interpolated the bands from 1583 irreducible k-points. The sums over the Fermi surface are at 300 K, without spin–orbit coupling. The plasma frequency is Drude's, unscreened. All electrons are taken to have one mean free path λ, which isn't calculated. Correlations that make electrons heavier are left out."], "values": {"plasma_frequency_eV": 2.37, "rms_fermi_velocity_1e5_m_per_s": 3.11, "resistivity_times_mean_free_path_1e-16_ohm_m2": 29.6, "lowest_plasma_frequency_eV": 1.98, "highest_plasma_frequency_eV": 2.84, "resistivity_times_mean_free_path_along_best_axis_1e-16_ohm_m2": 22.3, "resistivity_times_mean_free_path_along_worst_axis_1e-16_ohm_m2": 38.9}, "structure": {"cell": {"a": 7.447, "b": 4.628, "c": 7.938, "beta": 107.75}, "sites": [["La", "2e", 0.1409, 0.25, 0.3384], ["La", "2e", 0.2937, 0.25, 0.9502], ["Pt", "2e", 0.8816, 0.25, 0.9168], ["Zn", "2e", 0.554, 0.25, 0.6749], ["In", "2e", 0.6625, 0.25, 0.3503]], "relaxed_in": "r²SCAN", "starting_structure": "a calculated one from the Alexandria database"}, "ground_state": {"method": "r²SCAN", "program": "dft", "energy_above_hull_meV_per_atom": 54, "magnetic_order": "none"}, "notes_on_the_results": {"notes": ["The plasma frequency is 2.84 eV along b, 2.22 at 14° from [101] and 1.98 at 10° from [10−1], with a root mean square of 2.37. On their own k-mesh, these sums have 0.58 states per eV and atom at the Fermi level.", "The resistivity times λ is 22.3 × 10⁻¹⁶ Ω m² along b, 32.5 at 7° from [101] and 38.9 at 3° from [10−1], with a harmonic mean of 29.6."]}, "run_times": {"this_property": ["r²SCAN single point with band energies, 7 runs (10 atoms, 180 k-points): from 11 s (bands at 84 k-points) to 48 s (bands at 1,583 k-points) on 16 vCPUs, summing to 3.3 min.", "BoltzTraP2, band interpolation and Boltzmann transport, 4 runs (10 atoms, 6 bands): from 2 s (228 irreducible k-points) to 11 s (1,583 irreducible k-points) on 4 vCPUs (AMD EPYC), summing to 19 s.", "Together these used 54 vCPU-minutes."]}}